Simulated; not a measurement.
{"formula": "Fe3Pd4", "space_group": "C2/m", "property": "magnetocrystalline anisotropy and orbital moments", "method": {"name": "r²SCAN with spin–orbit coupling, in the projected form, by second variation, summed by tetrahedra, without the spins' canting", "program": "dft", "known_error": "On 20 ferromagnetic metals in our tests, given their measured structures and orders, it had the measured easy direction for 16 and the anisotropy constant within a factor of two for 10, but another order can reverse its sign. r²SCAN has no unique form for spins that can tilt. On 60 random magnets with small cells, in the DFT code but with smearing, older PAW data and coarser k-meshes, the spin–orbit part in its multicollinear form, which we trust less, differed from the projected form's by a median of 21%, and had the other sign for 6."}, "notes": ["The anisotropy field is 2K/M, the magnetic hardness is √(K/μ₀M²), and the bound on the energy product is for a coercivity as large as that field.", "The anisotropy is for 0 K, and includes the dipolar energy. We haven't tested the orbital moments against measurements.", "An element's sites are numbered as they come in the structure.", "The remaining notes are on the crystal's structure and ground state.", "r²SCAN puts the magnetic metals Cr, Fe and Co too low in energy beside many of their compounds, so one that has been made can seem unstable, most of all where that element is among its competing phases.", "r²SCAN can give a metal moments that are too large, or that the real one lacks, and can choose the wrong order."], "values": {"anisotropy_constant_MJ_per_m3": 0.19, "anisotropy_energy_meV_per_magnetic_atom": 0.038, "easy_axis": "[0.46 0 1]", "hard_axis": "[1 0 −0.93]", "direction_is_clear_of_the_k_point_error": true, "anisotropy_field_T": 0.37, "magnetic_hardness_parameter": 0.38, "bound_on_the_energy_product_kJ_per_m3": 265, "spin_magnetisation_T": 1.27, "orbital_moments_μB": {"spins along [0.46 0 1]": {"Fe1": 0.059, "Fe2": 0.054, "Pd1": 0.026, "Pd2": 0.035}, "spins along b": {"Fe1": 0.051, "Fe2": 0.05, "Pd1": 0.028, "Pd2": 0.036}}}, "structure": {"cell": {"a": 8.71, "b": 3.814, "c": 5.893, "beta": 94.54}, "sites": [["Fe", "2a", 0, 0, 0], ["Fe", "4i", 0.2748, 0, 0.857], ["Pd", "4i", 0.1456, 0, 0.4151], ["Pd", "4i", 0.4346, 0, 0.2645]], "relaxed_in": "r²SCAN", "starting_structure": "a calculated one from the Alexandria database"}, "ground_state": {"method": "r²SCAN", "program": "dft", "energy_above_hull_meV_per_atom": 34, "magnetic_order": "ferromagnetic"}, "notes_on_the_results": {"notes": ["Spin–orbit coupling is added to the collinear state by second variation. In r²SCAN the spin moments within atomic spheres are Fe1 3.30, Fe2 3.24, Pd1 0.27, Pd2 0.35 μB. The magnetic atoms are taken to be those of Fe1 and Fe2.", "The easiest direction is [0.46 0 1]. Spins along b cost 0.0380 meV per magnetic atom more, and along [1 0 −0.93], the hardest, 0.1339. The barrier between the first two is K = 0.187 MJ/m³, to within about 0.054 from the k-points and how they are summed.", "In meV per magnetic atom, the energy along b less that along [0.46 0 1] is made of +0.075 from spin–orbit coupling in second variation with smearing, +0.003 from removing the smearing and −0.040 from the dipolar fields between the atoms (without a sample's shape). Half the change in each element's spin–orbit energy is Fe +0.062, Pd +0.015. That splits what two elements cause together equally between them, and would add up to the first part if second order were exact.", "Orbital moments are means over a site's atoms, projected on orthogonalised (Löwdin) atomic orbitals, in second variation, and positive where parallel to the atom's spin.", "The dipolar part is summed over the spin density of the run without spin–orbit coupling. It leaves out each atom's field on itself, taking an atom to be all the points that lie nearest to it. With touching spheres as the atoms, it would be −0.039 meV per magnetic atom, in place of −0.040.", "In its projected form, r²SCAN sees the spin density only along the direction that is being tested, so a tilt of the spins away from that direction has no exchange field. Symmetry lets the spins cant when they lie along some of these directions. The projected form leaves out the energy of that canting, which can exceed the whole anisotropy, and reverse its sign.", "The finest k-mesh has 3,840 points. The directions' energies are summed on it by tetrahedra, which have no smearing but converge more slowly with the k-mesh. The density, the spin and orbital moments and the elements' shares have a Gaussian smearing of 0.1 eV. The PAW data and the cutoff, of 561 eV, are the defaults of the DFT code."]}, "run_times": {"this_property": ["r²SCAN single point (7 atoms, 480 k-points, spin-polarised): 16 s on 8 vCPUs (Intel Xeon).", "NumPy and SciPy, dipolar sum over the spin density: 2 s on 8 vCPUs (Intel Xeon).", "r²SCAN single point with force-theorem magnetic anisotropy, continued from the converged state (7 atoms, 480 k-points, 3,840-point k-mesh for the non-self-consistent bands, spin-polarised): 3.4 min on 8 vCPUs (Intel Xeon).", "Together these used 29 vCPU-minutes."]}}